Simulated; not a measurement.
{"material": "amorphous Hf₀.₉Sc₀.₁O₁.₉₅ on InSb", "family": "amorphous insulators on silicon, germanium and other cubic channels", "design": {"channel": "InSb", "host": "Hf", "guest": "Sc", "share": 0.1, "nitrogen": 0}, "what": "one periodic stack of amorphous Hf₀.₉Sc₀.₁O₁.₉₅ and InSb(001), with two interfaces", "formula": "Hf54In48Sc6O129Sb40", "method": "A stack is periodic, with two abrupt interfaces on InSb(001), and has no native oxide, interlayer, hydrogen or fixed charge. Both of the channel's faces end in In. The insulator has just enough extra anions to take the electrons of the faces' cut bonds. The insulator was melted and quenched between the faces by the learned potential PET-MAD, with every mass set to 25 u, under restraints that keep the channel whole, its back bonds free of anions, the anions apart and the film unpolarised. Then r²SCAN relaxed it for up to about eight steps at one k-point, with the channel's inner planes held, and lined up the two sides by the potentials at their atoms. The insulator's edges are medians over 6 cells of the glass alone, which PET-MAD quenched and r²SCAN relaxed. They are from PBE0 with 1/ε∞ of exact exchange, in one snapshot of PET-MAD's zero-point and 300 K vibrations. The channel's edges are HSE06's at r²SCAN's lattice, with the valence edge raised as spin–orbit coupling raises r²SCAN's. The code is our DFT code, but for the channel's lattice and spin–orbit shift and the glass's ε∞, which are VASP's.", "check_against_measurements": {"summary": "This method failed its check, against internal photoemission from one group on 12 channels and photoemission from seven groups on silicon. Between channels, a change in the insulator's conduction edge over the channel's valence edge was 0.68 eV off (root mean square), where 0.5 was allowed and predicting no change gives 0.70. A change of insulator was 0.69 eV off for electrons, against 0.64, and 0.87 for holes, against 0.92. Without silica, both were about twice as far off as predicting no change. Against internal photoemission, the conduction edges of insulators other than silica lay 0.5 eV too low on silicon, on average, and 0.5 eV too high on germanium. Barriers for holes were 0.7 eV too high on average, and Al₂O₃'s and HfO₂'s on silicon 0.9 to 2.3 eV too high. Nine of the alloy channels weren't compared, SiGe among them. The channel's gap, which the barrier for electrons subtracts, is unchecked, as are the density, the permittivity and the bonds.", "properties": {}}, "caveats": ["The potential feels no long-range field, and it sets where the ions near the interface end up, and so the interface's dipole. Melting eight pairs again in r²SCAN moved their mean barriers by up to 0.7 eV, and the standard errors leave that out.", "A stack has a gap if r²SCAN gives it over 0.3 eV at its one k-point. The others are averaged in, and the mean is unsound if they are the majority.", "By our own rule, a cell is partly crystallised if its cations' strongest Bragg peak is over half a perfect crystal's. Glassy ones have 0.15 to 0.4 of it, and some lie between.", "The hybrid's gaps of these glasses can miss those of real films by about 2 eV either way. Silica's is 9.9 eV against a measured 8.9 (Afanas'ev and Stesmans, 2000)."], "caution": "Some of these results are doubtful; see the notes after them.", "this_stack": {"electron_barrier_ev": 3.033, "hole_barrier_ev": 3.012, "r2scan_gap_at_one_k_point_ev": 1.068}, "mean_of_all_stacks": {"electron_barrier_ev": 3.158, "hole_barrier_ev": 2.886, "percent_with_a_gap": 100.0}, "partly_crystallised": false, "strongest_bragg_peak_of_the_cations": 0.295, "mean_atom_of_the_channel_faces": {"bonds_to_insulator_anions": 2.438, "bonds_to_insulator_cations": 0.125, "bonds_along_the_face": 0.0, "share_with_under_four_bonds": 0.062}, "largest_force_left_ev_angstrom": 0.111, "quench_ps": 13.8, "structure_from_learned_potential": {"lattice_angstrom": [[13.113, 0.0, 0.0], [0.0, 13.113, 0.0], [0.0, 0.0, 33.308]], "sites_fractional": [["In", 0.9738, 0.983, 0.504], ["In", 0.2473, 0.2651, 0.4749], ["In", 0.9559, 0.5243, 0.5], ["In", 0.2863, 0.7651, 0.4932], ["In", 0.4811, 0.9675, 0.5059], ["In", 0.7444, 0.2308, 0.4961], ["In", 0.4739, 0.4566, 0.488], ["In", 0.7284, 0.7536, 0.481], ["Sb", 0.1056, 0.3982, 0.4432], ["Sb", 0.3757, 0.1098, 0.4462], ["Sb", 0.1272, 0.8803, 0.4516], ["Sb", 0.3768, 0.6151, 0.4436], ["Sb", 0.627, 0.3595, 0.443], ["Sb", 0.8835, 0.1209, 0.4451], ["Sb", 0.61, 0.8961, 0.4432], ["Sb", 0.8752, 0.6394, 0.4382], ["In", 0.0027, 0.2543, 0.3948], ["In", 0.2479, 0.9984, 0.3946], ["In", 0.0138, 0.7596, 0.3941], ["In", 0.245, 0.4967, 0.3934], ["In", 0.495, 0.24, 0.3947], ["In", 0.755, 0.0074, 0.394], ["In", 0.4988, 0.7494, 0.3951], ["In", 0.7475, 0.4973, 0.395], ["Sb", 0.125, 0.125, 0.3445], ["Sb", 0.375, 0.375, 0.3445], ["Sb", 0.125, 0.625, 0.3445], ["Sb", 0.375, 0.875, 0.3445], ["Sb", 0.625, 0.125, 0.3445], ["Sb", 0.875, 0.375, 0.3445], ["Sb", 0.625, 0.625, 0.3445], ["Sb", 0.875, 0.875, 0.3445], ["In", 0.0, 0.0, 0.2953], ["In", 0.25, 0.25, 0.2953], ["In", 0.0, 0.5, 0.2953], ["In", 0.25, 0.75, 0.2953], ["In", 0.5, 0.0, 0.2953], ["In", 0.75, 0.25, 0.2953], ["In", 0.5, 0.5, 0.2953], ["In", 0.75, 0.75, 0.2953], ["Sb", 0.125, 0.375, 0.2461], ["Sb", 0.375, 0.125, 0.2461], ["Sb", 0.125, 0.875, 0.2461], ["Sb", 0.375, 0.625, 0.2461], ["Sb", 0.625, 0.375, 0.2461], ["Sb", 0.875, 0.125, 0.2461], ["Sb", 0.625, 0.875, 0.2461], ["Sb", 0.875, 0.625, 0.2461], ["In", 0.0, 0.25, 0.1968], ["In", 0.25, 0.0, 0.1968], ["In", 0.0, 0.75, 0.1968], ["In", 0.25, 0.5, 0.1968], ["In", 0.5, 0.25, 0.1968], ["In", 0.75, 0.0, 0.1968], ["In", 0.5, 0.75, 0.1968], ["In", 0.75, 0.5, 0.1968], ["Sb", 0.125, 0.125, 0.1476], ["Sb", 0.375, 0.375, 0.1476], ["Sb", 0.125, 0.625, 0.1476], ["Sb", 0.375, 0.875, 0.1476], ["Sb", 0.625, 0.125, 0.1476], ["Sb", 0.875, 0.375, 0.1476], ["Sb", 0.625, 0.625, 0.1476], ["Sb", 0.875, 0.875, 0.1476], ["In", 0.0114, 0.9888, 0.0993], ["In", 0.2543, 0.248, 0.0991], ["In", 0.9958, 0.5043, 0.0964], ["In", 0.2637, 0.7384, 0.0957], ["In", 0.5019, 0.9962, 0.0978], ["In", 0.7461, 0.2563, 0.0996], ["In", 0.4897, 0.5159, 0.0965], ["In", 0.7525, 0.7453, 0.0969], ["Sb", 0.1271, 0.366, 0.0468], ["Sb", 0.3758, 0.1265, 0.0493], ["Sb", 0.1374, 0.8733, 0.0457], ["Sb", 0.3756, 0.6237, 0.0393], ["Sb", 0.6328, 0.3915, 0.0491], ["Sb", 0.8826, 0.1261, 0.0588], ["Sb", 0.6347, 0.88, 0.0516], ["Sb", 0.8927, 0.6417, 0.0437], ["In", 0.0321, 0.1971, 0.0061], ["In", 0.2455, 0.0154, 0.9946], ["In", 0.9921, 0.8077, 0.9885], ["In", 0.2161, 0.4443, 0.9776], ["In", 0.5185, 0.2503, 0.0066], ["In", 0.7641, 0.0188, 0.0042], ["In", 0.5065, 0.7768, 0.9943], ["In", 0.7638, 0.5104, 0.9999], ["O", 0.9409, 0.3714, 0.5127], ["O", 0.7178, 0.5665, 0.8589], ["O", 0.5539, 0.6794, 0.8737], ["O", 0.9527, 0.2094, 0.745], ["Hf", 0.3196, 0.8603, 0.8178], ["Hf", 0.2168, 0.0826, 0.8512], ["Hf", 0.7895, 0.0445, 0.8509], ["O", 0.1135, 0.0034, 0.8822], ["O", 0.8969, 0.7285, 0.6035], ["O", 0.0906, 0.4111, 0.8549], ["O", 0.2685, 0.5434, 0.7671], ["O", 0.1331, 0.6969, 0.7252], ["Hf", 0.3696, 0.8995, 0.9176], ["O", 0.5061, 0.9872, 0.8985], ["O", 0.8703, 0.0898, 0.9598], ["O", 0.6033, 0.4184, 0.6127], ["O", 0.0098, 0.2197, 0.943], ["Hf", 0.3221, 0.3257, 0.5649], ["Hf", 0.4823, 0.5066, 0.594], ["Hf", 0.7973, 0.4364, 0.8883], ["Hf", 0.8348, 0.3102, 0.7078], ["O", 0.7679, 0.1642, 0.7147], ["O", 0.9166, 0.3457, 0.9037], ["Hf", 0.512, 0.4721, 0.7507], ["O", 0.3422, 0.2112, 0.6876], ["Hf", 0.9808, 0.4736, 0.8171], ["Hf", 0.8137, 0.6865, 0.6635], ["O", 0.0907, 0.4696, 0.9369], ["O", 0.2873, 0.1849, 0.6041], ["O", 0.0016, 0.9021, 0.9323], ["O", 0.0957, 0.8115, 0.6278], ["Sc", 0.3311, 0.5201, 0.8205], ["Hf", 0.4305, 0.4567, 0.9254], ["Hf", 0.8579, 0.0946, 0.7565], ["O", 0.1323, 0.22, 0.6539], ["O", 0.0232, 0.2522, 0.5901], ["O", 0.5431, 0.6516, 0.5759], ["Sc", 0.8051, 0.8382, 0.5795], ["O", 0.3546, 0.3569, 0.5057], ["Sc", 0.0465, 0.5989, 0.9068], ["O", 0.7743, 0.3818, 0.7574], ["O", 0.6404, 0.9963, 0.8314], ["Hf", 0.7741, 0.0646, 0.5698], ["Hf", 0.6198, 0.2653, 0.5826], ["O", 0.4645, 0.2676, 0.5676], ["O", 0.7291, 0.3145, 0.6649], ["O", 0.2141, 0.2853, 0.7525], ["O", 0.2582, 0.9942, 0.7963], ["Hf", 0.3191, 0.6694, 0.9087], ["O", 0.1463, 0.621, 0.6245], ["O", 0.6706, 0.6156, 0.685], ["O", 0.7887, 0.7151, 0.9031], ["Hf", 0.787, 0.5512, 0.7465], ["O", 0.9052, 0.9833, 0.7225], ["O", 0.196, 0.3959, 0.6051], ["O", 0.5573, 0.2247, 0.7106], ["Hf", 0.086, 0.2503, 0.7163], ["O", 0.4751, 0.5403, 0.8068], ["O", 0.6403, 0.7493, 0.9535], ["O", 0.7713, 0.1751, 0.8043], ["O", 0.5924, 0.0208, 0.6638], ["O", 0.1631, 0.8256, 0.8348], ["Hf", 0.6391, 0.865, 0.7975], ["Hf", 0.352, 0.2202, 0.9249], ["O", 0.6807, 0.9417, 0.5869], ["O", 0.5084, 0.1823, 0.9358], ["O", 0.821, 0.4735, 0.6955], ["O", 0.7291, 0.7392, 0.5446], ["O", 0.7196, 0.1476, 0.8932], ["O", 0.8726, 0.5786, 0.7947], ["O", 0.833, 0.9461, 0.5311], ["Hf", 0.6759, 0.5905, 0.5435], ["Hf", 0.399, 0.9057, 0.68], ["O", 0.041, 0.7112, 0.9437], ["Hf", 0.06, 0.7065, 0.6716], ["Sc", 0.4291, 0.1187, 0.6013], ["O", 0.7248, 0.7507, 0.8219], ["O", 0.5582, 0.7408, 0.7804], ["O", 0.5537, 0.5258, 0.9381], ["Hf", 0.0665, 0.3559, 0.6355], ["O", 0.763, 0.5255, 0.9385], ["O", 0.7155, 0.1605, 0.6134], ["O", 0.9146, 0.1151, 0.8817], ["Hf", 0.2815, 0.1113, 0.7574], ["O", 0.3364, 0.9792, 0.8632], ["O", 0.4543, 0.6156, 0.7271], ["O", 0.7414, 0.3341, 0.5557], ["O", 0.5331, 0.218, 0.6342], ["O", 0.3181, 0.0773, 0.9417], ["O", 0.8431, 0.8629, 0.9837], ["O", 0.2278, 0.3137, 0.9346], ["O", 0.8661, 0.1705, 0.5445], ["Hf", 0.42, 0.7448, 0.5792], ["O", 0.5556, 0.3481, 0.7909], ["O", 0.7338, 0.8037, 0.642], ["Hf", 0.8473, 0.2095, 0.9231], ["Hf", 0.6895, 0.4684, 0.6594], ["Hf", 0.6128, 0.2563, 0.899], ["O", 0.5536, 0.1847, 0.8478], ["O", 0.3584, 0.0141, 0.6392], ["Hf", 0.6516, 0.6312, 0.9153], ["Hf", 0.4571, 0.3088, 0.681], ["O", 0.4139, 0.3395, 0.9652], ["O", 0.2088, 0.2377, 0.537], ["Hf", 0.2472, 0.1093, 0.6636], ["O", 0.3436, 0.179, 0.867], ["Hf", 0.8945, 0.3167, 0.562], ["O", 0.444, 0.9331, 0.9736], ["O", 0.3483, 0.4792, 0.5681], ["Hf", 0.1002, 0.8231, 0.8941], ["Hf", 0.601, 0.6324, 0.8219], ["O", 0.3178, 0.5448, 0.9509], ["Hf", 0.3014, 0.6662, 0.7257], ["O", 0.9839, 0.7395, 0.8655], ["Hf", 0.7198, 0.3152, 0.8063], ["O", 0.2596, 0.7271, 0.5569], ["Hf", 0.7634, 0.8468, 0.9341], ["O", 0.1404, 0.2231, 0.8687], ["Hf", 0.6115, 0.8915, 0.6366], ["O", 0.0282, 0.6066, 0.5512], ["Sc", 0.5772, 0.7048, 0.7203], ["O", 0.1023, 0.0712, 0.9764], ["O", 0.2266, 0.8611, 0.9285], ["O", 0.4724, 0.9147, 0.8063], ["O", 0.6574, 0.15, 0.5395], ["Sc", 0.2473, 0.4287, 0.7278], ["Hf", 0.8729, 0.8448, 0.7403], ["O", 0.9475, 0.4265, 0.6042], ["O", 0.9359, 0.7886, 0.6869], ["O", 0.1693, 0.1542, 0.801], ["Hf", 0.8512, 0.6791, 0.8495], ["Hf", 0.4433, 0.278, 0.8243], ["O", 0.1611, 0.1129, 0.7163], ["O", 0.7317, 0.3155, 0.9323], ["Hf", 0.1372, 0.1584, 0.5813], ["Hf", 0.4888, 0.0387, 0.8423], ["Hf", 0.1084, 0.7293, 0.7897], ["O", 0.3343, 0.0083, 0.7164], ["O", 0.3994, 0.4176, 0.6381], ["O", 0.316, 0.7867, 0.6888], ["Hf", 0.0347, 0.9417, 0.5999], ["Hf", 0.9098, 0.5754, 0.5934], ["O", 0.0506, 0.374, 0.7799], ["O", 0.889, 0.9749, 0.6048], ["O", 0.9197, 0.5443, 0.8734], ["O", 0.6466, 0.5554, 0.767], ["Hf", 0.2699, 0.5215, 0.6281], ["O", 0.4692, 0.8459, 0.6182], ["O", 0.3078, 0.3672, 0.8208], ["O", 0.278, 0.7502, 0.7782], ["O", 0.3685, 0.5478, 0.878], ["O", 0.9759, 0.7916, 0.7779], ["O", 0.0627, 0.0466, 0.5522], ["O", 0.4082, 0.7572, 0.9434], ["O", 0.7998, 0.9256, 0.8859], ["O", 0.675, 0.9626, 0.9534], ["O", 0.1305, 0.3932, 0.6911], ["O", 0.846, 0.3878, 0.8301], ["O", 0.9543, 0.6032, 0.6573], ["Hf", 0.1152, 0.7189, 0.576], ["O", 0.5354, 0.833, 0.6921], ["O", 0.767, 0.5712, 0.6206], ["O", 0.3958, 0.388, 0.7302], ["Hf", 0.0132, 0.05, 0.9258], ["O", 0.5721, 0.4343, 0.6973], ["O", 0.6185, 0.1211, 0.9979], ["Hf", 0.5463, 0.0358, 0.9557], ["O", 0.6712, 0.3634, 0.8616], ["O", 0.6507, 0.6119, 0.4884], ["O", 0.1763, 0.6721, 0.8912], ["O", 0.3818, 0.6262, 0.6166], ["O", 0.9626, 0.3037, 0.6777], ["Hf", 0.0799, 0.33, 0.9078], ["O", 0.419, 0.8208, 0.5248], ["O", 0.4618, 0.338, 0.8859], ["O", 0.4059, 0.1521, 0.7931], ["O", 0.4597, 0.0357, 0.5579], ["O", 0.8526, 0.9895, 0.8013], ["Hf", 0.6507, 0.1617, 0.6727], ["O", 0.3589, 0.7855, 0.8694], ["O", 0.8256, 0.5423, 0.5439], ["O", 0.0475, 0.8438, 0.5532], ["O", 0.1411, 0.0365, 0.6232], ["O", 0.8064, 0.6951, 0.7269], ["O", 0.7193, 0.879, 0.7498], ["O", 0.5565, 0.4778, 0.5412], ["Hf", 0.1611, 0.3062, 0.8135], ["O", 0.2698, 0.5489, 0.6871], ["O", 0.0782, 0.5948, 0.8103]]}, "structure_after_r2scan": {"lattice_angstrom": [[13.113, 0.0, 0.0], [0.0, 13.113, 0.0], [0.0, 0.0, 33.308]], "sites_fractional": [["In", 0.9682, 0.9825, 0.5046], ["In", 0.2414, 0.2605, 0.4752], ["In", 0.9523, 0.5221, 0.4999], ["In", 0.2816, 0.7675, 0.4932], ["In", 0.4787, 0.9696, 0.5051], ["In", 0.7415, 0.234, 0.4953], ["In", 0.4657, 0.4532, 0.4871], ["In", 0.7289, 0.755, 0.4805], ["Sb", 0.1039, 0.3977, 0.4437], ["Sb", 0.3735, 0.1098, 0.4465], ["Sb", 0.1247, 0.8827, 0.4522], ["Sb", 0.3736, 0.617, 0.4443], ["Sb", 0.6237, 0.3621, 0.4428], ["Sb", 0.8814, 0.1231, 0.4458], ["Sb", 0.6094, 0.8964, 0.4429], ["Sb", 0.8755, 0.6409, 0.4383], ["In", 0.0014, 0.2537, 0.3947], ["In", 0.2468, 0.9975, 0.3945], ["In", 0.0146, 0.7604, 0.3941], ["In", 0.2442, 0.4966, 0.3936], ["In", 0.4945, 0.2394, 0.3946], ["In", 0.7551, 0.0075, 0.3942], ["In", 0.4985, 0.7485, 0.3954], ["In", 0.7476, 0.4984, 0.3953], ["Sb", 0.125, 0.125, 0.3445], ["Sb", 0.375, 0.375, 0.3445], ["Sb", 0.125, 0.625, 0.3445], ["Sb", 0.375, 0.875, 0.3445], ["Sb", 0.625, 0.125, 0.3445], ["Sb", 0.875, 0.375, 0.3445], ["Sb", 0.625, 0.625, 0.3445], ["Sb", 0.875, 0.875, 0.3445], ["In", 0.0, 0.0, 0.2953], ["In", 0.25, 0.25, 0.2953], ["In", 0.0, 0.5, 0.2953], ["In", 0.25, 0.75, 0.2953], ["In", 0.5, 0.0, 0.2953], ["In", 0.75, 0.25, 0.2953], ["In", 0.5, 0.5, 0.2953], ["In", 0.75, 0.75, 0.2953], ["Sb", 0.125, 0.375, 0.2461], ["Sb", 0.375, 0.125, 0.2461], ["Sb", 0.125, 0.875, 0.2461], ["Sb", 0.375, 0.625, 0.2461], ["Sb", 0.625, 0.375, 0.2461], ["Sb", 0.875, 0.125, 0.2461], ["Sb", 0.625, 0.875, 0.2461], ["Sb", 0.875, 0.625, 0.2461], ["In", 0.0, 0.25, 0.1968], ["In", 0.25, 0.0, 0.1968], ["In", 0.0, 0.75, 0.1968], ["In", 0.25, 0.5, 0.1968], ["In", 0.5, 0.25, 0.1968], ["In", 0.75, 0.0, 0.1968], ["In", 0.5, 0.75, 0.1968], ["In", 0.75, 0.5, 0.1968], ["Sb", 0.125, 0.125, 0.1476], ["Sb", 0.375, 0.375, 0.1476], ["Sb", 0.125, 0.625, 0.1476], ["Sb", 0.375, 0.875, 0.1476], ["Sb", 0.625, 0.125, 0.1476], ["Sb", 0.875, 0.375, 0.1476], ["Sb", 0.625, 0.625, 0.1476], ["Sb", 0.875, 0.875, 0.1476], ["In", 0.0112, 0.9889, 0.0992], ["In", 0.2515, 0.2505, 0.0989], ["In", 0.9948, 0.5045, 0.096], ["In", 0.2608, 0.7396, 0.0951], ["In", 0.5012, 0.9968, 0.0977], ["In", 0.7463, 0.2562, 0.0995], ["In", 0.4889, 0.5158, 0.0963], ["In", 0.7515, 0.7456, 0.0967], ["Sb", 0.1203, 0.363, 0.0462], ["Sb", 0.3716, 0.1256, 0.0494], ["Sb", 0.1323, 0.8709, 0.0446], ["Sb", 0.3691, 0.6192, 0.0391], ["Sb", 0.6278, 0.387, 0.0485], ["Sb", 0.8767, 0.1209, 0.0583], ["Sb", 0.6289, 0.8762, 0.0501], ["Sb", 0.8881, 0.6385, 0.0424], ["In", 0.0253, 0.1941, 0.006], ["In", 0.2408, 0.0156, 0.995], ["In", 0.9834, 0.8022, 0.9884], ["In", 0.2073, 0.4405, 0.9768], ["In", 0.5124, 0.247, 0.0053], ["In", 0.7559, 0.0153, 0.0035], ["In", 0.4962, 0.7716, 0.9944], ["In", 0.7569, 0.5061, 0.9995], ["O", 0.9306, 0.3685, 0.5112], ["O", 0.7075, 0.562, 0.8584], ["O", 0.5447, 0.6755, 0.8737], ["O", 0.9465, 0.2063, 0.7437], ["Hf", 0.3099, 0.8561, 0.8178], ["Hf", 0.2074, 0.0791, 0.8509], ["Hf", 0.782, 0.04, 0.8505], ["O", 0.1043, 0.9997, 0.8819], ["O", 0.8899, 0.7276, 0.6035], ["O", 0.0809, 0.407, 0.8542], ["O", 0.2597, 0.5407, 0.7662], ["O", 0.1277, 0.693, 0.7247], ["Hf", 0.361, 0.8948, 0.9171], ["O", 0.4958, 0.9848, 0.8984], ["O", 0.8615, 0.085, 0.9592], ["O", 0.5993, 0.4184, 0.6113], ["O", 0.0006, 0.2164, 0.9431], ["Hf", 0.3167, 0.3229, 0.5645], ["Hf", 0.4775, 0.5063, 0.592], ["Hf", 0.7879, 0.4316, 0.8876], ["Hf", 0.8292, 0.3082, 0.7072], ["O", 0.7608, 0.1629, 0.7143], ["O", 0.9076, 0.34, 0.9023], ["Hf", 0.5057, 0.4683, 0.7501], ["O", 0.3353, 0.2119, 0.6857], ["Hf", 0.9719, 0.4702, 0.8166], ["Hf", 0.8099, 0.6854, 0.6635], ["O", 0.0818, 0.4658, 0.9362], ["O", 0.2838, 0.1823, 0.603], ["O", 0.9943, 0.8987, 0.9329], ["O", 0.0892, 0.8106, 0.6272], ["Sc", 0.3214, 0.5179, 0.8198], ["Hf", 0.4216, 0.4535, 0.9246], ["Hf", 0.8505, 0.0931, 0.7559], ["O", 0.127, 0.2176, 0.652], ["O", 0.0186, 0.2528, 0.589], ["O", 0.5379, 0.652, 0.5731], ["Sc", 0.7988, 0.8381, 0.5796], ["O", 0.348, 0.3539, 0.5051], ["Sc", 0.038, 0.5956, 0.906], ["O", 0.7649, 0.379, 0.7564], ["O", 0.6315, 0.9929, 0.831], ["Hf", 0.7659, 0.0633, 0.5684], ["Hf", 0.6143, 0.2645, 0.5814], ["O", 0.4595, 0.266, 0.5666], ["O", 0.7238, 0.3126, 0.6642], ["O", 0.2051, 0.2821, 0.7516], ["O", 0.248, 0.9904, 0.7961], ["Hf", 0.3104, 0.6651, 0.9082], ["O", 0.1434, 0.6218, 0.6241], ["O", 0.6677, 0.6119, 0.686], ["O", 0.7794, 0.7108, 0.9028], ["Hf", 0.7786, 0.5489, 0.7455], ["O", 0.8948, 0.9821, 0.7212], ["O", 0.1916, 0.395, 0.6049], ["O", 0.5506, 0.2242, 0.7098], ["Hf", 0.0792, 0.2475, 0.7144], ["O", 0.4657, 0.5375, 0.8058], ["O", 0.6315, 0.7438, 0.9537], ["O", 0.7633, 0.1726, 0.8036], ["O", 0.5896, 0.0194, 0.6641], ["O", 0.1551, 0.8208, 0.8341], ["Hf", 0.6317, 0.8609, 0.7975], ["Hf", 0.3437, 0.218, 0.9243], ["O", 0.6748, 0.9399, 0.5872], ["O", 0.5004, 0.1794, 0.9359], ["O", 0.8165, 0.4704, 0.6952], ["O", 0.7246, 0.7387, 0.5438], ["O", 0.7108, 0.1434, 0.8918], ["O", 0.8629, 0.5744, 0.7941], ["O", 0.825, 0.9449, 0.5297], ["Hf", 0.6702, 0.5902, 0.541], ["Hf", 0.3925, 0.902, 0.6794], ["O", 0.0348, 0.7086, 0.9428], ["Hf", 0.0554, 0.7053, 0.671], ["Sc", 0.4254, 0.1162, 0.6014], ["O", 0.7165, 0.7476, 0.822], ["O", 0.5493, 0.738, 0.7807], ["O", 0.5445, 0.5217, 0.9379], ["Hf", 0.0604, 0.3553, 0.6344], ["O", 0.7545, 0.521, 0.9378], ["O", 0.7081, 0.1585, 0.6123], ["O", 0.9064, 0.1102, 0.8812], ["Hf", 0.2714, 0.1059, 0.7574], ["O", 0.3264, 0.9755, 0.8629], ["O", 0.4481, 0.613, 0.7263], ["O", 0.7363, 0.3333, 0.5548], ["O", 0.528, 0.2177, 0.6335], ["O", 0.3089, 0.0762, 0.9413], ["O", 0.834, 0.8587, 0.9831], ["O", 0.2185, 0.3099, 0.9344], ["O", 0.8608, 0.1689, 0.5449], ["Hf", 0.4164, 0.7449, 0.5779], ["O", 0.5469, 0.3459, 0.7904], ["O", 0.7276, 0.8016, 0.6423], ["Hf", 0.8385, 0.2041, 0.9224], ["Hf", 0.6844, 0.4662, 0.6589], ["Hf", 0.6042, 0.2516, 0.8983], ["O", 0.5431, 0.1809, 0.8471], ["O", 0.354, 0.0116, 0.6388], ["Hf", 0.6427, 0.6271, 0.9151], ["Hf", 0.451, 0.3082, 0.6796], ["O", 0.4051, 0.3368, 0.9643], ["O", 0.2019, 0.2359, 0.5368], ["Hf", 0.2425, 0.1064, 0.6631], ["O", 0.3342, 0.1761, 0.8664], ["Hf", 0.8894, 0.3151, 0.5613], ["O", 0.4336, 0.9294, 0.9736], ["O", 0.3441, 0.4766, 0.5667], ["Hf", 0.0915, 0.8194, 0.8938], ["Hf", 0.5911, 0.6284, 0.8218], ["O", 0.3083, 0.5412, 0.9498], ["Hf", 0.2962, 0.6624, 0.725], ["O", 0.974, 0.7358, 0.8653], ["Hf", 0.7107, 0.3122, 0.8054], ["O", 0.2537, 0.7284, 0.5561], ["Hf", 0.7536, 0.8422, 0.934], ["O", 0.1314, 0.2198, 0.8683], ["Hf", 0.6061, 0.8897, 0.6371], ["O", 0.0231, 0.6064, 0.5511], ["Sc", 0.5718, 0.702, 0.7209], ["O", 0.0959, 0.069, 0.9763], ["O", 0.2182, 0.8568, 0.9277], ["O", 0.462, 0.9117, 0.8059], ["O", 0.6528, 0.1501, 0.5377], ["Sc", 0.2403, 0.4255, 0.7272], ["Hf", 0.8667, 0.8432, 0.7401], ["O", 0.9423, 0.4264, 0.6029], ["O", 0.9314, 0.7872, 0.6867], ["O", 0.1597, 0.1511, 0.8005], ["Hf", 0.842, 0.6748, 0.8494], ["Hf", 0.4333, 0.2745, 0.8238], ["O", 0.1543, 0.1106, 0.715], ["O", 0.7221, 0.3105, 0.9317], ["Hf", 0.1322, 0.1573, 0.5818], ["Hf", 0.4805, 0.0345, 0.8419], ["Hf", 0.1022, 0.7252, 0.7884], ["O", 0.3255, 0.0056, 0.7153], ["O", 0.3953, 0.4172, 0.6367], ["O", 0.3083, 0.7836, 0.688], ["Hf", 0.0297, 0.9407, 0.5994], ["Hf", 0.9027, 0.575, 0.5926], ["O", 0.0418, 0.3718, 0.7792], ["O", 0.8837, 0.9725, 0.6035], ["O", 0.9105, 0.5399, 0.873], ["O", 0.6382, 0.5554, 0.7661], ["Hf", 0.2661, 0.5212, 0.6272], ["O", 0.4645, 0.8427, 0.618], ["O", 0.2984, 0.3647, 0.8196], ["O", 0.2729, 0.7459, 0.7777], ["O", 0.3606, 0.5444, 0.8771], ["O", 0.971, 0.7908, 0.777], ["O", 0.0576, 0.0463, 0.5524], ["O", 0.3994, 0.7527, 0.943], ["O", 0.7895, 0.921, 0.8851], ["O", 0.6641, 0.9573, 0.9523], ["O", 0.1241, 0.3902, 0.6901], ["O", 0.8366, 0.3845, 0.8293], ["O", 0.9507, 0.6023, 0.6563], ["Hf", 0.11, 0.7187, 0.5756], ["O", 0.5282, 0.8307, 0.6924], ["O", 0.7623, 0.5699, 0.6208], ["O", 0.3893, 0.3861, 0.7291], ["Hf", 0.0057, 0.046, 0.9262], ["O", 0.566, 0.4332, 0.6962], ["O", 0.6118, 0.1165, 0.9972], ["Hf", 0.5365, 0.0315, 0.9556], ["O", 0.6623, 0.3586, 0.8608], ["O", 0.6492, 0.6131, 0.4861], ["O", 0.168, 0.6686, 0.89], ["O", 0.3768, 0.6253, 0.6144], ["O", 0.9562, 0.302, 0.6763], ["Hf", 0.0704, 0.3265, 0.9072], ["O", 0.4138, 0.8236, 0.5241], ["O", 0.4524, 0.3341, 0.8851], ["O", 0.3949, 0.1498, 0.7923], ["O", 0.4619, 0.0332, 0.5585], ["O", 0.8447, 0.986, 0.8004], ["Hf", 0.6446, 0.1614, 0.6722], ["O", 0.3511, 0.7817, 0.8689], ["O", 0.8203, 0.5427, 0.5427], ["O", 0.0411, 0.8434, 0.5527], ["O", 0.1372, 0.0337, 0.6228], ["O", 0.803, 0.6928, 0.7269], ["O", 0.7115, 0.872, 0.7496], ["O", 0.5513, 0.4765, 0.5393], ["Hf", 0.152, 0.3028, 0.8129], ["O", 0.2651, 0.5452, 0.6863], ["O", 0.0686, 0.5919, 0.8094]]}, "definitions": "The barrier for holes is the channel's valence edge less the insulator's, and that for electrons is the insulator's conduction edge less the channel's. By our own rule, the glass's valence edge passes over one filled level for every 20 anions, which in oxides usually puts it 0.2 to 0.7 eV under the highest, and with nitrogen can put it further. Its conduction edge passes over up to as many empty levels that are spread over fewer than ten atoms.", "notes_on_the_results": {"caveats": ["The channel has next to no gap in this calculation, and any that the real one has would lower the barrier for electrons."]}, "run_times": ["r²SCAN and HSE06 on the channel's crystal in our DFT code (8 atoms): 59 s on 16 vCPUs (AMD EPYC).", "melt, quench and vibrations of the glass with PET-MAD, 6 runs (106 atoms): 2,211 to 2,326 s each on 4 vCPUs (AMD EPYC).", "r²SCAN relaxation of the glass in our DFT code, 6 runs (106 atoms): 157 to 809 s each on 16 vCPUs (AMD EPYC, Intel Xeon).", "levels of the glass in our DFT code, once with HSE06 and twice with dielectric-dependent PBE0, 6 runs (106 atoms): 526 to 819 s each on 16 vCPUs (AMD EPYC, Intel Xeon).", "melt and quench of the insulator on the channel with PET-MAD, 10 runs (277 atoms): 789 to 1,779 s each on 16 vCPUs (AMD EPYC, Intel Xeon).", "r²SCAN relaxation of the stack in our DFT code, 10 runs (277 atoms): 700 to 1,486 s each on 16 vCPUs (AMD EPYC, Intel Xeon)."]}